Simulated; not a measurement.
{"formula": "Ho(OH)S", "space_group": "P2_1/m", "property": "relaxed structure and formation energy", "method": {"name": "r²SCAN", "program": "our DFT code", "known_error": "On compounds of trivalent lanthanides with 4f in the core in our tests, it missed measured volumes by 1.5% and five formation enthalpies by 0.1 eV per atom on average. Its competing phases and elements may have used any of our builds. Put on one zero, their energies agreed within 0.13 meV per atom in nine of ten, but about one magnetic run in fifty ended in another state."}, "notes": ["A learned potential took the relaxation's first steps, and DFT finished it. No distortion of lower symmetry was looked for, except any that an order of spins or orbitals brings, so the crystal may be unstable against one.", "The hull is built from a list of measured and predicted phases of these elements, in the same method. Most of those were relaxed by a learned potential and then loosely by DFT, which in a few left the potential's cell as it was.", "The formation energy leaves out zero-point energy, which matters with so much hydrogen.", "Our list of phases has no other structure of this formula, so none was compared.", "Ho is calculated as trivalent, with its 4f electrons held in the core, so their moment and levels are left out. Its PAW file is pslibrary's, regenerated with an added f projector that was set by agreement with VASP.", "Holding 4f in the core leaves false steps in formation energy from one lanthanide to the next. In our tests against measurement, and relative to La₂O₃, the sesquioxides in plain r²SCAN are bound too weakly by 0.4 eV for each Pr, 0.25 for Nd and 0.1 for Sm, and too strongly by up to 0.1 for Tb to Er and 0.2 for Tm. Gd's and Lu's, with 4f in the valence, are 0.15 and 0.2 too weak on that scale. The steps are smaller in alloys. The energy above the hull mostly cancels these steps. A frozen 4f shell overstates the lanthanides' contraction. In our r²SCAN tests against measured cells, insulators' volumes were typically 2% too large with Pr or Nd and 1 to 2% too small with Dy to Tm, against 0.5% too large with Y, La or Lu.", "The gap in r²SCAN is usually too narrow, but the 4f levels that are left out, above all Pr's and Tb's, can really lie inside a wide gap, and make the real one narrower still."], "structure": {"cell": {"a": 5.418, "b": 3.892, "c": 6.283, "beta": 113.63}, "sites": [["Ho", "2e", 0.1483, 0.25, 0.2843], ["O", "2e", 0.8203, 0.25, 0.909], ["H", "2e", 0.6348, 0.25, 0.8935], ["S", "2e", 0.6928, 0.25, 0.3674]], "relaxed_in": "r²SCAN", "before_relaxation": {"source": "a calculated one, made by putting other elements into a structure from the Materials Project or the Crystallography Open Database and relaxing it with the learned potential PET-OMat", "space_group": "P2_1/m", "cell": {"a": 5.431, "b": 3.876, "c": 6.421, "beta": 114.09}, "sites": [["Ho", "2e", 0.1443, 0.25, 0.2836], ["O", "2e", 0.8156, 0.25, 0.9101], ["H", "2e", 0.6239, 0.25, 0.8818], ["S", "2e", 0.6959, 0.25, 0.3751]]}}, "values": {"formation_energy_eV_per_atom": -2.296, "energy_above_hull_meV_per_atom": 3, "band_gap_eV": 3.06, "gap_is_direct": false, "least_direct_gap_eV": 3.52, "density_g_per_cm3": 5.85, "volume_Å3_per_atom": 15.17, "magnetic_order_without_4f_moments": "none", "dimensions_of_bonding": 3, "is_polar": false, "nearest_neighbours_Å": {"O–H": 0.97, "Ho–O": 2.32, "H–S": 2.7}, "neighbours": {"Ho": "3 O (1 at 2.32 and 2 at 2.34 Å) and 4 S (1 at 2.72, 1 at 2.78 and 2 at 2.79 Å)", "O": "1 H at 0.97 Å and 3 Ho (1 at 2.32 and 2 at 2.34 Å)", "H": "1 O at 0.97 Å, facing 2 S at 2.70 Å (O–H···S 118°)", "S": "2 H at 2.70 Å (bonded to other atoms) and 4 Ho (1 at 2.72, 1 at 2.78 and 2 at 2.79 Å)"}, "shortest_distances_of_other_pairs_Å": {"Ho–Ho": 3.81}, "lowest_mixture_of_other_formulas": [{"formula": "Ho2O2S", "space_group": "P-3m1", "share_of_atoms": 0.625, "formation_energy_eV_per_atom": -3.575, "structure_is_from": "the Materials Project"}, {"formula": "H2S", "space_group": "Pbcm", "share_of_atoms": 0.375, "formation_energy_eV_per_atom": -0.171, "structure_is_from": "the Materials Project"}], "energy_above_that_mixture_meV_per_atom": 3}, "notes_on_the_results": {"notes": ["Through its 3 O and 4 S, Ho shares edges with 8 Ho, and corners with 2 Ho.", "The formation energy is relative to hcp Ho (taken without spin, though weak 5d moments would lower that metal by about 20 meV per atom in r²SCAN with 4f frozen), O₂ molecules, H₂ molecules and orthorhombic S₈.", "No moments survive from a start with parallel spins.", "The band gap is indirect, from the zone-boundary point k = (0, 0, 0.5) to a point near k = (0, 0.33, 0). The least direct gap lies at a point near k = (0.06, 0.29, −0.01). Here k is in the reciprocal axes of the conventional cell."]}, "run_times": {"relaxation_and_ground_state": ["The learned potential PET-OMat, first guess at the structure, which DFT may not use (8 atoms): 12 s on 4 vCPUs (AMD EPYC).", "Our DFT code, r²SCAN single point, 2 runs (8 atoms): 10 s (72 k-points, spin-polarised) and 12 s (300 k-points) on 4 vCPUs (Intel Xeon).", "Our DFT code, r²SCAN relaxation (8 atoms, 72 k-points, 8 steps): 11 s on 4 vCPUs (Intel Xeon).", "Our DFT code, r²SCAN single point with band energies, 3 runs (8 atoms, 72 k-points): from 8 s (bands at 9 k-points) to 11 s (bands at 39 k-points) on 4 vCPUs (Intel Xeon), summing to 29 s.", "Together these used 4.9 vCPU-minutes."]}}